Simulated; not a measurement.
{"formula": "Cu2PtSi", "space_group": "Imm2", "property": "plasma frequency and Fermi velocity", "method": {"name": "r²SCAN", "program": "The DFT code and BoltzTraP2 26.3.1", "known_error": "In our tests on 28 metals, its plasma frequencies missed the measured ones by 13% in the median and were mostly too high, most of all in the magnets Fe and FeSn, at 1.7 and 2.6 times the measured."}, "notes": ["BoltzTraP2 interpolated the bands from 593 irreducible k-points. The sums over the Fermi surface are at 300 K, without spin–orbit coupling. The plasma frequency is Drude's, unscreened. All electrons are taken to have one mean free path λ, which isn't calculated. Correlations that make electrons heavier are left out."], "values": {"plasma_frequency_eV": 5.88, "rms_fermi_velocity_1e5_m_per_s": 6.66, "resistivity_times_mean_free_path_1e-16_ohm_m2": 10.1, "lowest_plasma_frequency_eV": 5.76, "highest_plasma_frequency_eV": 6.03, "resistivity_times_mean_free_path_along_best_axis_1e-16_ohm_m2": 9.89, "resistivity_times_mean_free_path_along_worst_axis_1e-16_ohm_m2": 10.2}, "structure": {"cell": {"a": 3.663, "b": 3.745, "c": 7.36}, "sites": [["Cu", "2a", 0, 0, 0], ["Cu", "2b", 0, 0.5, 0.2407], ["Pt", "2a", 0, 0, 0.485], ["Si", "2b", 0, 0.5, 0.741]], "relaxed_in": "r²SCAN", "starting_structure": "a calculated one from the Alexandria database"}, "ground_state": {"method": "r²SCAN", "program": "dft", "energy_above_hull_meV_per_atom": 81, "magnetic_order": "none"}, "notes_on_the_results": {"notes": ["The plasma frequency is 6.03 eV along c, 5.84 along a and 5.76 along b, with a root mean square of 5.88. On their own k-mesh, these sums have 0.38 states per eV and atom at the Fermi level.", "The resistivity times λ is 9.89 × 10⁻¹⁶ Ω m² along a, 10.1 along c and 10.2 along b, with a harmonic mean of 10.1."]}, "run_times": {"this_property": ["r²SCAN single point with band energies, 3 runs (4 atoms, 864 k-points): from 12 s (bands at 258 k-points) to 17 s (bands at 320 k-points) on 4 vCPUs, summing to 46 s.", "BoltzTraP2, band interpolation and Boltzmann transport, 2 runs (4 atoms, 3 bands): 8 s (258 irreducible k-points) and 9 s (593 irreducible k-points) on 4 vCPUs (Intel Xeon).", "Together these used 4.2 vCPU-minutes."]}}